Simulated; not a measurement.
{"formula": "PrMnGe", "space_group": "P4/nmm", "property": "Bader charges", "method": {"name": "r²SCAN, with Bader's analysis of the density", "program": "our DFT code", "known_error": "In our tests on ten compounds of lanthanides with 4f in the core, our DFT code's charge on the lanthanide was 0.03 to 0.08 e higher than VASP's, and no other element's differed by more."}, "notes": ["A Bader charge is not an oxidation state: in a salt it's usually smaller, and in an alloy it also counts how the atoms share the space.", "Our own script averages the atoms' charges, and gives any maximum of the density on a bond between two like atoms of a non-metal or metalloid to those atoms.", "Electrons between the atoms, as in an electride, count as an atom's unless the density has a maximum there.", "The remaining notes are on the crystal's structure and ground state.", "Pr is calculated as trivalent, with its 4f electrons held in the core, so their moment and levels are left out. Its PAW file is pslibrary's, regenerated with an added f projector that was set by agreement with VASP.", "r²SCAN can give a metal moments that are too large, or that the real one lacks, and can choose the wrong order.", "r²SCAN's large moments on Mn made several metals' volumes over 5% too large in our tests."], "structure": {"origin_choice": 2, "cell": {"a": 4.203, "c": 7.51}, "sites": [["Pr", "2c", 0.25, 0.25, 0.3491], ["Mn", "2a", 0.75, 0.25, 0], ["Ge", "2c", 0.25, 0.25, 0.787]], "relaxed_in": "r²SCAN", "starting_structure": "a calculated one from the Materials Project"}, "values": {"mean_charges_e": {"Pr": 1.19, "Mn": 0.43, "Ge": -1.62}, "mean_basin_volumes_Å3": {"Pr": 24.3, "Mn": 14.9, "Ge": 27.1}}, "ground_state": {"method": "r²SCAN", "program": "our DFT code", "energy_above_hull_meV_per_atom": 0, "magnetic_order_without_4f_moments": "antiferromagnetic"}, "run_times": {"this_property": ["Our DFT code, r²SCAN single point with Bader charges (6 atoms, 648 k-points, spin-polarised): 64 s on 4 vCPUs (AMD EPYC)."]}}